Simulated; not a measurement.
{"material": "amorphous Al₀.₈Ti₀.₂O₁.₆ on Si₃Ge", "family": "amorphous insulators on silicon, germanium and other cubic channels", "design": {"channel": "Si3Ge", "host": "Al", "guest": "Ti", "share": 0.2, "nitrogen": 0}, "what": "one periodic stack of amorphous Al₀.₈Ti₀.₂O₁.₆ and Si₃Ge(001), with two interfaces", "formula": "Al40Ti10Ge24O96Si64", "method": "A stack is periodic, with two abrupt interfaces on Si₃Ge(001), and has no native oxide, interlayer, hydrogen or fixed charge. The insulator has just enough extra anions to take the electrons of the faces' cut bonds. The channel is an unstrained, ordered cell of eight atoms, and not a random alloy. The insulator was melted and quenched between the faces by the learned potential PET-MAD, with every mass set to 25 u, under restraints that keep the channel whole, its back bonds free of anions, the anions apart and the film unpolarised. Then r²SCAN relaxed it for up to about eight steps at one k-point, with the channel's inner planes held, and lined up the two sides by the potentials at their atoms. The insulator's edges are medians over 6 cells of the glass alone, which PET-MAD quenched and r²SCAN relaxed. They are from PBE0 with 1/ε∞ of exact exchange, in one snapshot of PET-MAD's zero-point and 300 K vibrations. The channel's edges are HSE06's at r²SCAN's lattice, with the valence edge raised as spin–orbit coupling raises r²SCAN's. The code is our DFT code, but for the channel's lattice and spin–orbit shift and the glass's ε∞, which are VASP's.", "check_against_measurements": {"summary": "This method failed its check, against internal photoemission from one group on 12 channels and photoemission from seven groups on silicon. Between channels, a change in the insulator's conduction edge over the channel's valence edge was 0.68 eV off (root mean square), where 0.5 was allowed and predicting no change gives 0.70. A change of insulator was 0.69 eV off for electrons, against 0.64, and 0.87 for holes, against 0.92. Without silica, both were about twice as far off as predicting no change. Against internal photoemission, the conduction edges of insulators other than silica lay 0.5 eV too low on silicon, on average, and 0.5 eV too high on germanium. Barriers for holes were 0.7 eV too high on average, and Al₂O₃'s and HfO₂'s on silicon 0.9 to 2.3 eV too high. Nine of the alloy channels weren't compared, SiGe among them. The channel's gap, which the barrier for electrons subtracts, is unchecked, as are the density, the permittivity and the bonds.", "properties": {}}, "caveats": ["The potential feels no long-range field, and it sets where the ions near the interface end up, and so the interface's dipole. Melting eight pairs again in r²SCAN moved their mean barriers by up to 0.7 eV, and the standard errors leave that out.", "A stack has a gap if r²SCAN gives it over 0.3 eV at its one k-point. The others are averaged in, and the mean is unsound if they are the majority.", "By our own rule, a cell is partly crystallised if its cations' strongest Bragg peak is over half a perfect crystal's. Glassy ones have 0.15 to 0.4 of it, and some lie between.", "The hybrid's gaps of these glasses can miss those of real films by about 2 eV either way. Silica's is 9.9 eV against a measured 8.9 (Afanas'ev and Stesmans, 2000)."], "against_photoemission": "This very pair wasn't compared. In the check's Al₂O₃ on Si, the insulator's conduction edge over the channel's valence edge is 1.37 eV below the median of 4 series of measurements (whose values span 0.6 eV), and the barrier for holes is 1.87 eV above the median of 6 series of measurements (whose values span 1.0 eV). This design may miss by another amount.", "this_stack": {"electron_barrier_ev": null, "hole_barrier_ev": null, "r2scan_gap_at_one_k_point_ev": 0.246}, "mean_of_all_stacks": {"electron_barrier_ev": null, "hole_barrier_ev": null, "percent_with_a_gap": 20.0}, "partly_crystallised": false, "strongest_bragg_peak_of_the_cations": 0.182, "mean_atom_of_the_channel_faces": {"bonds_to_insulator_anions": 2.0, "bonds_to_insulator_cations": 0.0, "bonds_along_the_face": 0.0, "share_with_under_four_bonds": 0.0}, "largest_force_left_ev_angstrom": 0.08, "quench_ps": 13.8, "structure_from_learned_potential": {"lattice_angstrom": [[10.99, 0.0, 0.0], [0.0, 10.99, 0.0], [0.0, 0.0, 30.482]], "sites_fractional": [["Si", 0.0268, 0.0342, 0.4455], ["Si", 0.2447, 0.2268, 0.4496], ["Si", 0.0375, 0.5308, 0.4542], ["Si", 0.229, 0.7485, 0.462], ["Si", 0.5298, 0.0124, 0.4517], ["Si", 0.7246, 0.2268, 0.4512], ["Si", 0.5498, 0.5241, 0.4592], ["Si", 0.742, 0.7467, 0.4518], ["Ge", 0.1366, 0.3809, 0.409], ["Si", 0.3846, 0.1196, 0.4063], ["Ge", 0.1279, 0.8743, 0.408], ["Si", 0.3848, 0.6345, 0.4182], ["Ge", 0.6252, 0.3762, 0.4079], ["Si", 0.8793, 0.1386, 0.4051], ["Ge", 0.6308, 0.8759, 0.4044], ["Si", 0.8884, 0.6341, 0.4098], ["Si", 0.0053, 0.2608, 0.3611], ["Ge", 0.2551, 0.9995, 0.3608], ["Si", 0.0022, 0.7532, 0.3611], ["Ge", 0.263, 0.5093, 0.3642], ["Si", 0.4995, 0.2516, 0.3612], ["Ge", 0.7572, 0.0054, 0.3601], ["Si", 0.4981, 0.7492, 0.3632], ["Ge", 0.7581, 0.5049, 0.363], ["Si", 0.1236, 0.1264, 0.3155], ["Si", 0.3764, 0.3736, 0.3155], ["Si", 0.1236, 0.6264, 0.3155], ["Si", 0.3764, 0.8736, 0.3155], ["Si", 0.6236, 0.1264, 0.3155], ["Si", 0.8764, 0.3736, 0.3155], ["Si", 0.6236, 0.6264, 0.3155], ["Si", 0.8764, 0.8736, 0.3155], ["Si", 0.9986, 0.0014, 0.2714], ["Si", 0.2514, 0.2486, 0.2714], ["Si", 0.9986, 0.5014, 0.2714], ["Si", 0.2514, 0.7486, 0.2714], ["Si", 0.4986, 0.0014, 0.2714], ["Si", 0.7514, 0.2486, 0.2714], ["Si", 0.4986, 0.5014, 0.2714], ["Si", 0.7514, 0.7486, 0.2714], ["Ge", 0.1236, 0.3736, 0.2263], ["Si", 0.3764, 0.1264, 0.2263], ["Ge", 0.1236, 0.8736, 0.2263], ["Si", 0.3764, 0.6264, 0.2263], ["Ge", 0.6236, 0.3736, 0.2263], ["Si", 0.8764, 0.1264, 0.2263], ["Ge", 0.6236, 0.8736, 0.2263], ["Si", 0.8764, 0.6264, 0.2263], ["Si", 0.9986, 0.2486, 0.1803], ["Ge", 0.2514, 0.0014, 0.1803], ["Si", 0.9986, 0.7486, 0.1803], ["Ge", 0.2514, 0.5014, 0.1803], ["Si", 0.4986, 0.2486, 0.1803], ["Ge", 0.7514, 0.0014, 0.1803], ["Si", 0.4986, 0.7486, 0.1803], ["Ge", 0.7514, 0.5014, 0.1803], ["Si", 0.1236, 0.1264, 0.1352], ["Si", 0.3764, 0.3736, 0.1352], ["Si", 0.1236, 0.6264, 0.1352], ["Si", 0.3764, 0.8736, 0.1352], ["Si", 0.6236, 0.1264, 0.1352], ["Si", 0.8764, 0.3736, 0.1352], ["Si", 0.6236, 0.6264, 0.1352], ["Si", 0.8764, 0.8736, 0.1352], ["Si", 0.994, 0.0072, 0.0916], ["Si", 0.2528, 0.246, 0.091], ["Si", 0.0021, 0.5006, 0.0894], ["Si", 0.2463, 0.7512, 0.0895], ["Si", 0.4981, 0.004, 0.0909], ["Si", 0.7509, 0.2485, 0.0897], ["Si", 0.4941, 0.5039, 0.0918], ["Si", 0.7576, 0.7475, 0.0935], ["Ge", 0.1236, 0.3649, 0.0449], ["Si", 0.3767, 0.126, 0.0445], ["Ge", 0.1145, 0.8813, 0.0471], ["Si", 0.3775, 0.6318, 0.0446], ["Ge", 0.6151, 0.3714, 0.0486], ["Si", 0.8831, 0.1341, 0.0425], ["Ge", 0.6317, 0.8746, 0.0513], ["Si", 0.883, 0.6351, 0.0465], ["Si", 0.0283, 0.2262, 0.9949], ["Ge", 0.2356, 0.009, 0.9989], ["Si", 0.9837, 0.7751, 0.9988], ["Ge", 0.2758, 0.4723, 0.0014], ["Si", 0.4838, 0.2638, 0.9998], ["Ge", 0.7658, 0.9873, 0.9999], ["Si", 0.5305, 0.7389, 0.0061], ["Ge", 0.7302, 0.5216, 0.0097], ["O", 0.4925, 0.9902, 0.8979], ["O", 0.1044, 0.6695, 0.8831], ["O", 0.2095, 0.7206, 0.6653], ["Ti", 0.3594, 0.3374, 0.6242], ["O", 0.9946, 0.6023, 0.6099], ["Al", 0.8393, 0.5617, 0.5923], ["O", 0.4558, 0.8323, 0.6718], ["Al", 0.0465, 0.7658, 0.6122], ["O", 0.1053, 0.1284, 0.6449], ["O", 0.804, 0.4402, 0.5573], ["Al", 0.7062, 0.5371, 0.7743], ["O", 0.3142, 0.2673, 0.4936], ["Al", 0.2364, 0.1129, 0.6782], ["O", 0.9624, 0.9912, 0.4901], ["O", 0.3919, 0.5916, 0.698], ["O", 0.6515, 0.6331, 0.4653], ["O", 0.1259, 0.1218, 0.9828], ["Al", 0.1902, 0.9476, 0.5501], ["O", 0.5002, 0.8341, 0.9686], ["O", 0.086, 0.7167, 0.968], ["O", 0.7676, 0.2385, 0.7918], ["O", 0.2278, 0.2642, 0.8871], ["O", 0.9807, 0.1608, 0.8718], ["O", 0.7223, 0.6808, 0.7987], ["Al", 0.2494, 0.2097, 0.835], ["Al", 0.383, 0.9026, 0.7208], ["Al", 0.282, 0.506, 0.8072], ["Al", 0.95, 0.2994, 0.8963], ["Al", 0.131, 0.7371, 0.8301], ["Al", 0.0818, 0.2079, 0.593], ["O", 0.8261, 0.5857, 0.8809], ["Ti", 0.5707, 0.1358, 0.7056], ["Ti", 0.6355, 0.505, 0.6579], ["Ti", 0.1674, 0.3407, 0.7448], ["O", 0.2474, 0.3354, 0.7991], ["Ti", 0.4555, 0.4317, 0.7283], ["O", 0.2294, 0.2677, 0.582], ["Al", 0.8356, 0.2916, 0.642], ["Al", 0.7355, 0.4752, 0.9092], ["O", 0.6107, 0.5371, 0.7248], ["O", 0.5879, 0.0665, 0.6451], ["O", 0.5549, 0.189, 0.9631], ["O", 0.6632, 0.4475, 0.8188], ["O", 0.7967, 0.3411, 0.8839], ["O", 0.4888, 0.7145, 0.5364], ["O", 0.1326, 0.6364, 0.4736], ["Ti", 0.6774, 0.6683, 0.8549], ["O", 0.3148, 0.0429, 0.5452], ["O", 0.9973, 0.2721, 0.7516], ["O", 0.1851, 0.8296, 0.5906], ["Al", 0.75, 0.0733, 0.7847], ["Al", 0.6932, 0.3007, 0.8392], ["O", 0.7843, 0.4585, 0.9619], ["Al", 0.5118, 0.6929, 0.7016], ["Al", 0.5946, 0.6083, 0.5477], ["Al", 0.2997, 0.8324, 0.6338], ["O", 0.2187, 0.5125, 0.9459], ["O", 0.4649, 0.2811, 0.5713], ["O", 0.713, 0.2491, 0.6006], ["O", 0.936, 0.8131, 0.5728], ["Al", 0.9399, 0.0747, 0.5372], ["O", 0.6139, 0.6627, 0.6566], ["Al", 0.2591, 0.9736, 0.8056], ["Al", 0.1206, 0.8585, 0.7066], ["O", 0.7814, 0.2991, 0.6958], ["Al", 0.9782, 0.5765, 0.865], ["O", 0.23, 0.4692, 0.6311], ["O", 0.5899, 0.5437, 0.9003], ["O", 0.4967, 0.9449, 0.4964], ["O", 0.5936, 0.489, 0.5911], ["O", 0.3485, 0.716, 0.9144], ["Al", 0.0647, 0.4722, 0.6371], ["Al", 0.4143, 0.7474, 0.802], ["O", 0.8609, 0.111, 0.6414], ["O", 0.9998, 0.6481, 0.813], ["O", 0.4458, 0.0461, 0.7244], ["O", 0.0732, 0.046, 0.5673], ["O", 0.9912, 0.334, 0.6241], ["O", 0.0794, 0.5083, 0.6944], ["Al", 0.5958, 0.1073, 0.9166], ["O", 0.6848, 0.8986, 0.6054], ["Al", 0.8432, 0.3212, 0.7475], ["Al", 0.4194, 0.8559, 0.5342], ["O", 0.0328, 0.0045, 0.717], ["O", 0.7943, 0.4785, 0.6408], ["Al", 0.4393, 0.5949, 0.8856], ["O", 0.3945, 0.8922, 0.8237], ["Al", 0.0456, 0.1152, 0.7584], ["O", 0.4702, 0.7788, 0.7492], ["O", 0.0425, 0.4323, 0.8802], ["O", 0.9703, 0.2324, 0.5462], ["Al", 0.335, 0.2006, 0.5446], ["Al", 0.2033, 0.4141, 0.8972], ["Al", 0.4969, 0.0193, 0.8384], ["O", 0.4213, 0.4971, 0.7802], ["O", 0.504, 0.6791, 0.8425], ["O", 0.1407, 0.1027, 0.8077], ["O", 0.0166, 0.8677, 0.6557], ["O", 0.7371, 0.6703, 0.5685], ["O", 0.5617, 0.475, 0.511], ["O", 0.7259, 0.0174, 0.941], ["O", 0.1416, 0.5056, 0.7735], ["O", 0.2614, 0.8322, 0.5074], ["Al", 0.2439, 0.561, 0.6814], ["Al", 0.7277, 0.0711, 0.6097], ["O", 0.3878, 0.3658, 0.9812], ["Ti", 0.9998, 0.0194, 0.8449], ["O", 0.4178, 0.8796, 0.5944], ["O", 0.362, 0.1038, 0.824], ["O", 0.7599, 0.283, 0.4994], ["O", 0.6985, 0.0683, 0.7304], ["Al", 0.1948, 0.6721, 0.93], ["O", 0.2694, 0.6756, 0.81], ["O", 0.9799, 0.4557, 0.4942], ["O", 0.9222, 0.9172, 0.8806], ["O", 0.1358, 0.1281, 0.4613], ["O", 0.528, 0.2835, 0.7326], ["O", 0.6231, 0.6338, 0.9903], ["O", 0.9132, 0.043, 0.7923], ["O", 0.0434, 0.7348, 0.7342], ["O", 0.3497, 0.2048, 0.6551], ["O", 0.7995, 0.0291, 0.5578], ["O", 0.6256, 0.1221, 0.4639], ["Al", 0.9867, 0.0267, 0.6611], ["O", 0.1373, 0.8946, 0.8353], ["O", 0.2733, 0.9383, 0.9493], ["O", 0.6026, 0.1961, 0.8692], ["O", 0.6412, 0.0061, 0.8167], ["O", 0.7002, 0.7961, 0.89], ["O", 0.9776, 0.2905, 0.9524], ["O", 0.2862, 0.4013, 0.7104], ["Al", 0.4047, 0.8761, 0.9265], ["Al", 0.8912, 0.3536, 0.522], ["Ti", 0.0086, 0.5876, 0.7518], ["O", 0.1929, 0.177, 0.7292], ["Ti", 0.6283, 0.352, 0.561], ["O", 0.316, 0.4984, 0.8667], ["O", 0.4915, 0.4061, 0.6572], ["O", 0.2432, 0.8977, 0.7523], ["O", 0.8732, 0.8601, 0.9726], ["Al", 0.5416, 0.9134, 0.6298], ["O", 0.8558, 0.4868, 0.7562], ["Al", 0.804, 0.8895, 0.9153], ["O", 0.2592, 0.9506, 0.6741], ["O", 0.7728, 0.8155, 0.4973], ["Ti", 0.7868, 0.8423, 0.5569]]}, "structure_after_r2scan": {"lattice_angstrom": [[10.99, 0.0, 0.0], [0.0, 10.99, 0.0], [0.0, 0.0, 30.482]], "sites_fractional": [["Si", 0.0366, 0.0232, 0.4491], ["Si", 0.2438, 0.2299, 0.4452], ["Si", 0.0291, 0.5224, 0.4507], ["Si", 0.2266, 0.7328, 0.4575], ["Si", 0.5187, 0.0086, 0.4509], ["Si", 0.7174, 0.2196, 0.4502], ["Si", 0.5459, 0.5196, 0.4551], ["Si", 0.7398, 0.7395, 0.4492], ["Ge", 0.1318, 0.3787, 0.4059], ["Si", 0.3821, 0.1185, 0.4046], ["Ge", 0.1278, 0.8673, 0.4067], ["Si", 0.3833, 0.6276, 0.4156], ["Ge", 0.6254, 0.3711, 0.4058], ["Si", 0.8784, 0.1254, 0.41], ["Ge", 0.6245, 0.8716, 0.4049], ["Si", 0.8851, 0.6303, 0.4078], ["Si", 0.9997, 0.2522, 0.362], ["Ge", 0.2525, 0.9981, 0.3598], ["Si", 0.9994, 0.7509, 0.3598], ["Ge", 0.2606, 0.5076, 0.3622], ["Si", 0.4981, 0.2489, 0.3598], ["Ge", 0.7542, 0.0019, 0.3611], ["Si", 0.4959, 0.7466, 0.362], ["Ge", 0.7564, 0.5031, 0.3614], ["Si", 0.1236, 0.1264, 0.3155], ["Si", 0.3764, 0.3736, 0.3155], ["Si", 0.1236, 0.6264, 0.3155], ["Si", 0.3764, 0.8736, 0.3155], ["Si", 0.6236, 0.1264, 0.3155], ["Si", 0.8764, 0.3736, 0.3155], ["Si", 0.6236, 0.6264, 0.3155], ["Si", 0.8764, 0.8736, 0.3155], ["Si", 0.9986, 0.0014, 0.2714], ["Si", 0.2514, 0.2486, 0.2714], ["Si", 0.9986, 0.5014, 0.2714], ["Si", 0.2514, 0.7486, 0.2714], ["Si", 0.4986, 0.0014, 0.2714], ["Si", 0.7514, 0.2486, 0.2714], ["Si", 0.4986, 0.5014, 0.2714], ["Si", 0.7514, 0.7486, 0.2714], ["Ge", 0.1236, 0.3736, 0.2263], ["Si", 0.3764, 0.1264, 0.2263], ["Ge", 0.1236, 0.8736, 0.2263], ["Si", 0.3764, 0.6264, 0.2263], ["Ge", 0.6236, 0.3736, 0.2263], ["Si", 0.8764, 0.1264, 0.2263], ["Ge", 0.6236, 0.8736, 0.2263], ["Si", 0.8764, 0.6264, 0.2263], ["Si", 0.9986, 0.2486, 0.1803], ["Ge", 0.2514, 0.0014, 0.1803], ["Si", 0.9986, 0.7486, 0.1803], ["Ge", 0.2514, 0.5014, 0.1803], ["Si", 0.4986, 0.2486, 0.1803], ["Ge", 0.7514, 0.0014, 0.1803], ["Si", 0.4986, 0.7486, 0.1803], ["Ge", 0.7514, 0.5014, 0.1803], ["Si", 0.1236, 0.1264, 0.1352], ["Si", 0.3764, 0.3736, 0.1352], ["Si", 0.1236, 0.6264, 0.1352], ["Si", 0.3764, 0.8736, 0.1352], ["Si", 0.6236, 0.1264, 0.1352], ["Si", 0.8764, 0.3736, 0.1352], ["Si", 0.6236, 0.6264, 0.1352], ["Si", 0.8764, 0.8736, 0.1352], ["Si", 0.9935, 0.0057, 0.0913], ["Si", 0.249, 0.248, 0.0905], ["Si", 0.0005, 0.5011, 0.0893], ["Si", 0.2449, 0.7503, 0.0889], ["Si", 0.4964, 0.0046, 0.0907], ["Si", 0.7485, 0.2487, 0.0893], ["Si", 0.4941, 0.5021, 0.0909], ["Si", 0.755, 0.7496, 0.0926], ["Ge", 0.1162, 0.3639, 0.0431], ["Si", 0.3705, 0.1239, 0.0443], ["Ge", 0.1094, 0.8774, 0.0458], ["Si", 0.3731, 0.6281, 0.0431], ["Ge", 0.6112, 0.3674, 0.0463], ["Si", 0.8768, 0.1291, 0.0419], ["Ge", 0.6231, 0.8718, 0.0496], ["Si", 0.8772, 0.6311, 0.0456], ["Si", 0.0196, 0.2212, 0.9941], ["Ge", 0.2281, 0.0087, 0.9988], ["Si", 0.974, 0.7716, 0.998], ["Ge", 0.2694, 0.4692, 0.9999], ["Si", 0.4745, 0.2601, 0.9987], ["Ge", 0.757, 0.9821, 0.9987], ["Si", 0.5258, 0.733, 0.0038], ["Ge", 0.7268, 0.5177, 0.0077], ["O", 0.4759, 0.9852, 0.8956], ["O", 0.0874, 0.662, 0.8802], ["O", 0.1867, 0.7005, 0.6478], ["Ti", 0.3418, 0.3309, 0.6191], ["O", 0.975, 0.593, 0.6061], ["Al", 0.8211, 0.5553, 0.5895], ["O", 0.4353, 0.8288, 0.6671], ["Al", 0.0387, 0.7535, 0.6114], ["O", 0.1024, 0.137, 0.6487], ["O", 0.7907, 0.433, 0.5546], ["Al", 0.6857, 0.5331, 0.77], ["O", 0.3084, 0.2722, 0.4899], ["Al", 0.2387, 0.1046, 0.6804], ["O", 0.0173, 0.9806, 0.5019], ["O", 0.3653, 0.5899, 0.6946], ["O", 0.6486, 0.6273, 0.4646], ["O", 0.1203, 0.1207, 0.9807], ["Al", 0.146, 0.9539, 0.5448], ["O", 0.494, 0.8218, 0.9643], ["O", 0.0716, 0.7157, 0.9647], ["O", 0.7454, 0.2332, 0.7876], ["O", 0.2068, 0.2587, 0.8857], ["O", 0.9532, 0.1558, 0.8691], ["O", 0.7009, 0.6768, 0.7947], ["Al", 0.226, 0.2033, 0.8338], ["Al", 0.3551, 0.8952, 0.7156], ["Al", 0.2612, 0.4986, 0.8046], ["Al", 0.9316, 0.2945, 0.8956], ["Al", 0.1102, 0.7302, 0.8272], ["Al", 0.0698, 0.206, 0.5953], ["O", 0.807, 0.5833, 0.8769], ["Ti", 0.5389, 0.1329, 0.6994], ["Ti", 0.6147, 0.5012, 0.6535], ["Ti", 0.1501, 0.3301, 0.7431], ["O", 0.2279, 0.329, 0.798], ["Ti", 0.4318, 0.4298, 0.7239], ["O", 0.2134, 0.2641, 0.5786], ["Al", 0.8166, 0.2797, 0.6391], ["Al", 0.7186, 0.474, 0.9068], ["O", 0.5873, 0.5352, 0.721], ["O", 0.5692, 0.0607, 0.6405], ["O", 0.5416, 0.1851, 0.9608], ["O", 0.6458, 0.4417, 0.8142], ["O", 0.7812, 0.3411, 0.8806], ["O", 0.4776, 0.7098, 0.5335], ["O", 0.1272, 0.6247, 0.4694], ["Ti", 0.6586, 0.6645, 0.8511], ["O", 0.2718, 0.0458, 0.5385], ["O", 0.9779, 0.2673, 0.749], ["O", 0.16, 0.8315, 0.5823], ["Al", 0.7222, 0.0693, 0.781], ["Al", 0.6781, 0.2972, 0.8366], ["O", 0.7757, 0.4582, 0.9582], ["Al", 0.4878, 0.6892, 0.697], ["Al", 0.5808, 0.601, 0.5435], ["Al", 0.2733, 0.8287, 0.6255], ["O", 0.2067, 0.5078, 0.9439], ["O", 0.4488, 0.2746, 0.5672], ["O", 0.6962, 0.2404, 0.5969], ["O", 0.9173, 0.8064, 0.5741], ["Al", 0.9284, 0.0712, 0.5402], ["O", 0.5897, 0.6583, 0.652], ["Al", 0.2349, 0.9681, 0.8037], ["Al", 0.0908, 0.8667, 0.7063], ["O", 0.7637, 0.2897, 0.6926], ["Al", 0.9599, 0.5701, 0.8625], ["O", 0.208, 0.4545, 0.6275], ["O", 0.572, 0.5391, 0.8964], ["O", 0.4801, 0.9481, 0.4964], ["O", 0.5788, 0.4818, 0.5864], ["O", 0.3314, 0.712, 0.911], ["Al", 0.0431, 0.465, 0.6339], ["Al", 0.392, 0.7411, 0.7985], ["O", 0.8461, 0.1043, 0.6368], ["O", 0.9807, 0.6401, 0.8099], ["O", 0.3982, 0.0489, 0.7132], ["O", 0.0394, 0.0425, 0.5806], ["O", 0.9705, 0.3263, 0.6217], ["O", 0.0594, 0.509, 0.6902], ["Al", 0.5811, 0.1019, 0.9146], ["O", 0.6642, 0.8942, 0.6004], ["Al", 0.824, 0.3166, 0.7441], ["Al", 0.3998, 0.8463, 0.5297], ["O", 0.0055, 0.006, 0.713], ["O", 0.7735, 0.4731, 0.6378], ["Al", 0.4211, 0.5902, 0.8825], ["O", 0.3703, 0.8846, 0.8209], ["Al", 0.0223, 0.1104, 0.756], ["O", 0.4431, 0.7754, 0.7449], ["O", 0.0244, 0.4268, 0.8786], ["O", 0.9644, 0.2271, 0.5425], ["Al", 0.3149, 0.1977, 0.5399], ["Al", 0.186, 0.4093, 0.8957], ["Al", 0.4723, 0.0098, 0.8365], ["O", 0.3992, 0.491, 0.7763], ["O", 0.4838, 0.6719, 0.8383], ["O", 0.1156, 0.0979, 0.8064], ["O", 0.0039, 0.8621, 0.6534], ["O", 0.7219, 0.6633, 0.5645], ["O", 0.5494, 0.4687, 0.5068], ["O", 0.7099, 0.0094, 0.9399], ["O", 0.121, 0.496, 0.7704], ["O", 0.2571, 0.8155, 0.501], ["Al", 0.2222, 0.5552, 0.6745], ["Al", 0.7111, 0.0623, 0.6055], ["O", 0.3808, 0.3635, 0.979], ["Ti", 0.9732, 0.0143, 0.8422], ["O", 0.3953, 0.8795, 0.5891], ["O", 0.3381, 0.0965, 0.8225], ["O", 0.7463, 0.2774, 0.4988], ["O", 0.6583, 0.0629, 0.7275], ["Al", 0.1789, 0.6664, 0.9274], ["O", 0.2475, 0.6687, 0.8061], ["O", 0.9665, 0.4489, 0.4902], ["O", 0.9002, 0.9096, 0.8779], ["O", 0.1343, 0.1323, 0.4558], ["O", 0.5039, 0.2795, 0.7264], ["O", 0.6219, 0.6313, 0.9878], ["O", 0.8869, 0.0375, 0.789], ["O", 0.0347, 0.7296, 0.7313], ["O", 0.3406, 0.2003, 0.6512], ["O", 0.7834, 0.0226, 0.5524], ["O", 0.6171, 0.1166, 0.4623], ["Al", 0.9826, 0.0249, 0.6527], ["O", 0.1124, 0.8877, 0.8317], ["O", 0.2653, 0.9351, 0.9495], ["O", 0.5922, 0.1912, 0.8674], ["O", 0.6129, 0.9997, 0.8121], ["O", 0.6809, 0.7918, 0.8865], ["O", 0.9648, 0.2813, 0.951], ["O", 0.2643, 0.3939, 0.7073], ["Al", 0.392, 0.8693, 0.9255], ["Al", 0.8809, 0.3479, 0.5197], ["Ti", 0.992, 0.5823, 0.7482], ["O", 0.1775, 0.1684, 0.73], ["Ti", 0.6152, 0.344, 0.5566], ["O", 0.2976, 0.4926, 0.8637], ["O", 0.4696, 0.4078, 0.6528], ["O", 0.2185, 0.899, 0.7495], ["O", 0.8607, 0.8541, 0.9711], ["Al", 0.5201, 0.9084, 0.6247], ["O", 0.8356, 0.4828, 0.7514], ["Al", 0.7854, 0.8806, 0.9143], ["O", 0.2319, 0.9346, 0.6705], ["O", 0.7789, 0.812, 0.4935], ["Ti", 0.7731, 0.833, 0.5542]]}, "definitions": "The barrier for holes is the channel's valence edge less the insulator's, and that for electrons is the insulator's conduction edge less the channel's. By our own rule, the glass's valence edge passes over one filled level for every 20 anions, which in oxides usually puts it 0.2 to 0.7 eV under the highest, and with nitrogen can put it further. Its conduction edge passes over up to as many empty levels that are spread over fewer than ten atoms.", "notes_on_the_results": {"why_null": "Most of this design's stacks have no gap, so charge can cross their interfaces and pin the line-up. The mean barriers are left null, as are those of each stack with no gap."}, "run_times": ["r²SCAN and HSE06 on the channel's crystal in our DFT code (8 atoms): 120 s on 16 vCPUs (Intel Xeon).", "melt, quench and vibrations of the glass with PET-MAD, 6 runs (117 atoms): 1,139 to 1,204 s each on 4 vCPUs (Intel Xeon).", "r²SCAN relaxation of the glass in our DFT code, 6 runs (117 atoms): 172 to 680 s each on 16 vCPUs (AMD EPYC, Intel Xeon).", "levels of the glass in our DFT code, once with HSE06 and twice with dielectric-dependent PBE0, 6 runs (117 atoms): 210 to 465 s each on 16 vCPUs (AMD EPYC).", "melt and quench of the insulator on the channel with PET-MAD, 10 runs (234 atoms): 665 to 1,582 s each on 16 vCPUs (AMD EPYC, Intel Xeon).", "r²SCAN relaxation of the stack in our DFT code, 10 runs (234 atoms): 103 to 419 s each on 16 vCPUs (AMD EPYC, Intel Xeon)."]}